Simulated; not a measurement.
{"formula": "GaAlO3", "space_group": "Pna2_1", "property": "relaxed structure and formation energy", "method": {"name": "r²SCAN", "program": "dft", "known_error": "On oxides and halides in our tests, it missed measured formation enthalpies by 0.07 eV per atom and volumes by 1% on average. Its competing phases and elements may have used one too. Put on one zero, their energies agreed within 0.13 meV per atom in nine of ten, but about one magnetic run in fifty ended in another state."}, "notes": ["A learned potential took the relaxation's first steps, and DFT finished it. No distortion of lower symmetry was looked for, except any that an order of spins or orbitals brings, so the crystal may be unstable against one.", "The hull is built from a list of measured and predicted phases of these elements, in the same method. Most of those were relaxed by a learned potential and then loosely by DFT, which in a few left the potential's cell as it was.", "A label such as Ga1 counts that element's sites, in the structure's order.", "The formation energy is relative to α-Ga, fcc Al and O₂ molecules.", "The relaxed crystal is itself among the listed phases, one from the Materials Project.", "The gap in r²SCAN is typically 20 to 30% too narrow, by our tests."], "values": {"formation_energy_eV_per_atom": -2.671, "energy_above_hull_meV_per_atom": 27, "cohesive_energy_eV_per_atom": 5.66, "band_gap_eV": 4.35, "gap_is_direct": true, "least_direct_gap_eV": 4.35, "density_g_per_cm3": 5.0, "volume_Å3_per_atom": 9.61, "magnetic_order": "none", "dimensions_of_bonding": 3, "is_polar": true, "nearest_neighbours_Å": {"Al–O": 1.75, "Ga–O": 1.86}, "neighbours": {"Ga1": "6 O at 1.87 to 2.21 Å [GaO₆ octahedron, uneven bonds, angles 75 to 103°]", "Ga2": "6 O (5 at 1.86 to 2.08 and 1 at 2.37 Å)", "Al1": "4 O (1 at 1.75, 1 at 1.77 and 2 at 1.78 Å) [AlO₄ tetrahedron, angles 104 to 115°]", "Al2": "6 O at 1.81 to 1.98 Å [AlO₆ octahedron, angles 83 to 98°]", "O1": "2 Al at 1.75 and 1.77 Å (114° apart) and 1 Ga at 1.95 Å", "O2": "2 Al at 1.78 and 1.98 Å and 2 Ga at 2.01 and 2.04 Å", "O3": "2 Al at 1.89 and 1.96 Å and 3 Ga (1 at 2.08, 1 at 2.21 and 1 at 2.37 Å)", "O4": "3 Al (1 at 1.78, 1 at 1.92 and 1 at 1.97 Å) and 1 Ga at 2.13 Å", "O5": "3 Ga (1 at 1.87 and 2 at 1.89 Å)", "O6": "1 Al at 1.81 Å and 2 Ga at 1.86 and 1.88 Å"}, "shortest_distances_of_other_pairs_Å": {"Al–Al": 2.87, "Ga–Al": 2.92, "Ga–Ga": 3.01}, "lowest_mixture_of_other_formulas": [{"formula": "Al2O3", "space_group": "R-3c", "share_of_atoms": 0.5, "formation_energy_eV_per_atom": -3.308, "structure_is_from": "the Materials Project"}, {"formula": "Ga2O3", "space_group": "C2/m", "share_of_atoms": 0.5, "formation_energy_eV_per_atom": -2.087, "structure_is_from": "the Materials Project"}], "energy_above_that_mixture_meV_per_atom": 27}, "measured": ["Measured on AlGaO3 (alloy, R-3c): band gap 6.45 eV (film, XPS energy-loss onset)."], "structure": {"cell": {"a": 4.931, "b": 8.504, "c": 9.164}, "sites": [["Ga", "4a", 0.1726, 0.032, 0], ["Ga", "4a", 0.19, 0.3516, 0.2147], ["Al", "4a", 0.171, 0.3457, 0.7979], ["Al", "4a", 0.1863, 0.6634, 0.9933], ["O", "4a", 0.0064, 0.173, 0.8577], ["O", "4a", 0.009, 0.4894, 0.3686], ["O", "4a", 0.0236, 0.824, 0.8801], ["O", "4a", 0.1439, 0.3354, 0.604], ["O", "4a", 0.1572, 0.6706, 0.629], ["O", "4a", 0.1568, 0.0072, 0.5977]], "relaxed_in": "r²SCAN", "before_relaxation": {"source": "a calculated one from the Materials Project", "space_group": "Pna2_1", "cell": {"a": 5.002, "b": 8.601, "c": 9.278}, "sites": [["Ga", "4a", 0.1694, 0.0322, 0], ["Ga", "4a", 0.1879, 0.3508, 0.2148], ["Al", "4a", 0.1715, 0.3457, 0.7975], ["Al", "4a", 0.1821, 0.6632, 0.9938], ["O", "4a", 0.006, 0.1732, 0.8562], ["O", "4a", 0.0091, 0.4898, 0.3683], ["O", "4a", 0.0205, 0.8225, 0.8804], ["O", "4a", 0.1474, 0.3355, 0.6038], ["O", "4a", 0.1584, 0.6707, 0.6283], ["O", "4a", 0.1601, 0.0072, 0.5971]]}}, "notes_on_the_results": {"notes": ["Through its 6 O, Ga1 shares edges with 1 Ga and 3 Al, and corners with 4 Ga (Ga–O–Ga 120 to 166°) and 4 Al. Through its 6 O, Ga2 shares edges with 3 Ga and 2 Al, and corners with 4 Ga (Ga–O–Ga 120 to 166°) and 3 Al. Through its 4 O, Al1 shares corners with 5 Ga and 5 Al (Al–O–Al 114 to 126°). Through its 6 O, Al2 shares edges with 5 Ga and 2 Al, and corners with 2 Ga and 3 Al (Al–O–Al 119 to 126°).", "Another structure of this formula, one from the Materials Project in space group Pna2_1 too, lies 2 meV per atom above the crystal, which counts as a tie, and has nearly the same volume.", "No moments survive from a start with parallel spins.", "The band gap is direct, at Γ."]}, "run_times": {"relaxation_and_ground_state": ["The learned potential PET-MAD, first guess at the structure, which DFT may not use (40 atoms): 13 s on 4 vCPUs (AMD EPYC).", "r²SCAN single point, 2 runs (40 atoms): 43 s (24 k-points, spin-polarised) and 68 s (108 k-points) on 4 vCPUs (Intel Xeon 6975P-C).", "r²SCAN relaxation (40 atoms, 24 k-points, 5 steps): 32 s on 4 vCPUs (Intel Xeon 6975P-C).", "r²SCAN single point with band energies (40 atoms, 24 k-points, bands at 54 k-points): 25 s on 16 vCPUs (AMD EPYC).", "r²SCAN single point with band energies (40 atoms, 24 k-points, bands at 4 k-points): 20 s on 4 vCPUs (AMD EPYC).", "Together these used 18 vCPU-minutes."]}}